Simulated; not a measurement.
{"formula": "GaAs", "crystal": "GaAs", "space_group": "F-43m", "property": "how much a point defect lowers the lattice thermal conductivity", "of": {"defect": "Fe on Ga's site", "site": "4a (0, 0, 0)", "charge": 0, "unpaired_electrons": 5, "guest's_distance_from_that_site_in_r²SCAN_Å": 0.01, "masses_amu": {"Fe": 55.8, "Ga": 69.7}, "1e20_per_cm3_as_percent_of_the_atoms": 0.23}, "series": ["Defects on Ga's site in GaAs, at a charge of 0, as scatterers of heat", "Fe on Ga's site in GaAs, at each charge, as a scatterer of heat", "Fe on Ga's site in different crystals, at a charge of 0, as a scatterer of heat"], "method": {"programs": "VASP 6.6.1 for the forces, phono3py 4.13 for three-phonon scattering and the Boltzmann equation, FourPhonon 1.3 for four-phonon scattering, and our own scripts for the sum over the three lowest branches, isotope scattering (by Tamura's formula), relaxations, force constants and T-matrix", "steps": ["The defect's spin and starting structure were taken from a separate search of ours in VASP, among several structures. By that search's energies in r²SCAN, set against HSE06's band edges, this is its stable charge for Fermi levels from 0 to 0.66 eV above the valence-band top, in a gap of 1.36 eV.", "It was relaxed in r²SCAN in supercells of 64 and 216 sites, and from r²SCAN's structure in HSE06 and in PBEsol in 64, each at that method's own lattice constants, with its spin held. Since one k-point can distort a defect in the small supercell, r²SCAN relaxed it there with 4 symmetric ones, and the force that one alone then leaves was taken out of the other two methods' relaxations. Its distances and stretching constants are given for the large supercell in r²SCAN, and for the small one in the other two. ", "In each of those, force constants were calculated for the guest and its first neighbours, and for any far-moved or spin-bearing atoms and their neighbours, by moves of ±0.02 Å, with symmetry used for equivalent atoms. In r²SCAN's small supercell that was done for the nearest 17 atoms, out to about the second neighbours, and every method takes the outer ones' part from there. HSE06 and PBEsol take the change from the small supercell to the large one from r²SCAN. Further out, to about 11 Å, the change in the force constants comes from the defect's strain and the pure crystal's third-order constants.", "Each phonon's rate of scattering is the T-matrix's, which holds to all orders for one defect in an endless crystal (after Mingo and others, 2010). It's averaged over the defect's orientations, multiplied by the concentration, and added to the phonon's other rates. A rate that is given for a frequency is a weighted mean over the phonons within about 12% of it, each scaled to it as the fourth power (or within about 20% and as the square, for the pure crystal's). So near a sharp resonance it can be far from the rate at that very frequency. Mass and bonds interfere, so their separate parts don't add up to the whole. A resonance here is a frequency at which one scattering channel's phase shift rises through an odd multiple of π/2, where that channel scatters as strongly as it can. It may be sharp or very broad, and is counted only if the shift goes on by at least 0.1π before it falls back. The shifts are found with the crystal's spectrum smoothed over about 0.2% of its highest frequency, so a resonance that needs a sharper feature of that spectrum, such as a flat band's edge, isn't counted. In 200 tests on coarser grids of frequencies and wavevectors, 96% gave the same result within 3%. In the others the lowest resonance moved by up to 60%, or was found on only one grid.", "The pure crystal was relaxed in each method, at 0 K and with no thermal expansion. HSE06's was relaxed in r²SCAN with the hybrid's change in the forces and stress added, as found in a supercell of 64 atoms.", "Its harmonic force constants come from moving each atom by ±0.02 Å, in r²SCAN in a supercell of 216 atoms. HSE06's and PBEsol's are those, plus the method's own difference from r²SCAN in 64 atoms. Each supercell has one k-point, away from Γ, and a cutoff of 420 eV. The host's Ga has its d shell in the PAW core. The dipoles' long-range part has VASP's Born charges in PBEsol, and the electronic permittivity in r²SCAN from our DFT code. It's multiplied by 1.01 in HSE06 and 0.88 in PBEsol, as fitted to their distant force constants.", "Its third- and fourth-order constants were fitted to the forces in small, randomly shaken supercells, in r²SCAN and in PBEsol. HSE06 has no fit of its own. It takes r²SCAN's, with the third order multiplied by 1.03, the ratio of the two methods' cubic forces in one shaken supercell.", "The conductivity is the lattice's alone, with three-phonon, four-phonon and natural isotope scattering, and is a mean over directions unless one is named. Relaxation times were summed over a mesh of 29,791 wavevectors, except in the three lowest branches, which our own script summed over 6,000 distinct ones that crowd towards Γ. There the three- and four-phonon rates are interpolated, with the three-phonon ones near Γ calculated on meshes two and four times as fine. For longer waves than were calculated, both are taken to fall as the square of the frequency. What the full solution of the Boltzmann equation adds to the relaxation times' result was taken from a mesh of 9,261 wavevectors, and the tunnelling between branches was added."], "known_error": "This method missed our pass mark against measurements at 300 K. For 11 impurities that give few free carriers, r²SCAN's added thermal resistivity is typically off by a factor of 1.6, either way, where the mark was 1.5. The worst three are off by 2.5 to 3, and the conductivity itself typically by 22%. Of 21 pairs of their samples that differ clearly, 15 are in the right order. A twelfth impurity gave no result. The change in the force constants is cut off beyond the nearest atoms, in every method alike. Against r²SCAN's own forces for a frozen sound wave, on ten dopants, that put the bonds' part of the scattering off by about 10% in the middle of the acoustic band, and by a typical factor of 1.5 (2.7 at worst) at the lowest frequencies tested, either way. Against published calculations of 12 defects, r²SCAN's added resistivity is within 40% for nine. For three shallow dopants it's about two to four times smaller than theirs, which we haven't explained."}, "results": {"r²SCAN": {"mean_conductivity_at_300_K_W_per_m_K": {"pure": 43.2, "1e17 per cm³": 43.2, "1e18 per cm³": 43.1, "1e19 per cm³": 42.3, "1e20 per cm³": 36.7, "1e21 per cm³": 20.5}, "defects_per_cm3_that_lower_it_by": {"a tenth": 6.1e+19, "half": 8.7e+20}, "with_1e20_defects_per_cm3": {"fall_at_300_K_percent": 15, "added_thermal_resistivity_at_300_K_m_K_per_kW": 4.1, "conductivity_at_300_K_with_part_of_the_scattering_W_per_m_K": {"the change of mass alone": 42.3, "the change of the bonds alone": 36.6}, "other_conductivities_W_per_m_K": {"at 200 K": {"pure": 70.5, "with_defects": 55.3}, "at 400 K": {"pure": 30.7, "with_defects": 27.3}, "at 600 K": {"pure": 19.0, "with_defects": 17.7}, "with boundaries that limit free paths to 20 nm, at 300 K": {"pure": 7.19, "with_defects": 6.69}, "with boundaries that limit free paths to 100 nm, at 300 K": {"pure": 16.6, "with_defects": 14.5}, "with boundaries that limit free paths to 1000 nm, at 300 K": {"pure": 31.2, "with_defects": 26.3}}, "below_which_half_of_the_heat_is_carried_by_relaxation_times_at_300_K": {"frequency_THz": {"pure": 1.8}, "free_path_nm": {"pure": 190}}, "mean_scattering_rates_of_phonons_at_300_K_per_ns": {"0.5 THz": {"by_the_defects": 0.015, "by_their_mass_alone": 0.00044, "by_their_bonds_alone": 0.015, "in_the_pure_crystal": 2.2}, "1 THz": {"by_the_defects": 0.28, "by_their_mass_alone": 0.0084, "by_their_bonds_alone": 0.28, "in_the_pure_crystal": 4.8}, "1.5 THz": {"by_the_defects": 1.8, "by_their_mass_alone": 0.063, "by_their_bonds_alone": 1.8, "in_the_pure_crystal": 9.0}, "2 THz": {"by_the_defects": 8.3, "by_their_mass_alone": 0.48, "by_their_bonds_alone": 8.3, "in_the_pure_crystal": 30}, "3 THz": {"by_the_defects": 16, "by_their_mass_alone": 2.1, "by_their_bonds_alone": 17, "in_the_pure_crystal": 49}, "4 THz": {"by_the_defects": 2.8, "by_their_mass_alone": 0.33, "by_their_bonds_alone": 3.0, "in_the_pure_crystal": 85}}}, "lowest_resonance": "none up to 4.7 THz, below which over 90% of the pure crystal's heat is carried", "the_guest's_neighbours": [{"to": "4 As", "distance_Å": 2.43, "stretching_constant_eV_per_Å2": 5.5}], "Ga's_neighbours_in_the_pure_crystal": [{"to": "4 As", "distance_Å": 2.46, "stretching_constant_eV_per_Å2": 5.9}], "principal_stiffnesses_against_moving_that_atom_alone_eV_per_Å2": {"Fe": [9.1, 9.1, 9.1], "Ga in the pure crystal": [9.6, 9.6, 9.6]}}, "HSE06": {"mean_conductivity_at_300_K_W_per_m_K": {"pure": 46.9, "1e17 per cm³": 46.9, "1e18 per cm³": 46.8, "1e19 per cm³": 45.8, "1e20 per cm³": 38.4, "1e21 per cm³": 20.2}, "defects_per_cm3_that_lower_it_by": {"a tenth": 4.6e+19, "half": 6.7e+20}, "with_1e20_defects_per_cm3": {"fall_at_300_K_percent": 18, "added_thermal_resistivity_at_300_K_m_K_per_kW": 4.7, "conductivity_at_300_K_with_part_of_the_scattering_W_per_m_K": {"the change of mass alone": 46.0, "the change of the bonds alone": 37.9}, "other_conductivities_W_per_m_K": {"at 200 K": {"pure": 76.5, "with_defects": 56.9}, "at 400 K": {"pure": 33.4, "with_defects": 28.8}, "at 600 K": {"pure": 20.8, "with_defects": 18.9}, "with boundaries that limit free paths to 20 nm, at 300 K": {"pure": 7.42, "with_defects": 6.85}, "with boundaries that limit free paths to 100 nm, at 300 K": {"pure": 17.3, "with_defects": 14.9}, "with boundaries that limit free paths to 1000 nm, at 300 K": {"pure": 33.3, "with_defects": 27.0}}, "below_which_half_of_the_heat_is_carried_by_relaxation_times_at_300_K": {"frequency_THz": {"pure": 1.8}, "free_path_nm": {"pure": 220}}, "mean_scattering_rates_of_phonons_at_300_K_per_ns": {"0.5 THz": {"by_the_defects": 0.019, "by_their_mass_alone": 0.00041, "by_their_bonds_alone": 0.019, "in_the_pure_crystal": 1.9}, "1 THz": {"by_the_defects": 0.35, "by_their_mass_alone": 0.0079, "by_their_bonds_alone": 0.35, "in_the_pure_crystal": 4.4}, "1.5 THz": {"by_the_defects": 2.3, "by_their_mass_alone": 0.057, "by_their_bonds_alone": 2.4, "in_the_pure_crystal": 7.9}, "2 THz": {"by_the_defects": 14, "by_their_mass_alone": 0.43, "by_their_bonds_alone": 15, "in_the_pure_crystal": 27}, "3 THz": {"by_the_defects": 16, "by_their_mass_alone": 2.1, "by_their_bonds_alone": 17, "in_the_pure_crystal": 50}, "4 THz": {"by_the_defects": 2.8, "by_their_mass_alone": 0.32, "by_their_bonds_alone": 3.0, "in_the_pure_crystal": 70}}}, "lowest_resonance": "none up to 4.8 THz, below which over 90% of the pure crystal's heat is carried", "the_guest's_neighbours": [{"to": "4 As", "distance_Å": 2.45, "stretching_constant_eV_per_Å2": 5.6}], "Ga's_neighbours_in_the_pure_crystal": [{"to": "4 As", "distance_Å": 2.45, "stretching_constant_eV_per_Å2": 6.1}], "principal_stiffnesses_against_moving_that_atom_alone_eV_per_Å2": {"Fe": [8.9, 8.9, 9.1], "Ga in the pure crystal": [10.0, 10.0, 10.0]}}, "PBEsol": {"mean_conductivity_at_300_K_W_per_m_K": {"pure": 36.9, "1e17 per cm³": 36.9, "1e18 per cm³": 36.8, "1e19 per cm³": 36.0, "1e20 per cm³": 30.2, "1e21 per cm³": 16.5}, "defects_per_cm3_that_lower_it_by": {"a tenth": 4.6e+19, "half": 7.2e+20}, "with_1e20_defects_per_cm3": {"fall_at_300_K_percent": 18, "added_thermal_resistivity_at_300_K_m_K_per_kW": 6.0, "conductivity_at_300_K_with_part_of_the_scattering_W_per_m_K": {"the change of mass alone": 36.4, "the change of the bonds alone": 30.2}, "other_conductivities_W_per_m_K": {"at 200 K": {"pure": 61.0, "with_defects": 45.3}, "at 400 K": {"pure": 26.2, "with_defects": 22.6}, "at 600 K": {"pure": 16.1, "with_defects": 14.7}, "with boundaries that limit free paths to 20 nm, at 300 K": {"pure": 6.14, "with_defects": 5.57}, "with boundaries that limit free paths to 100 nm, at 300 K": {"pure": 13.6, "with_defects": 11.5}, "with boundaries that limit free paths to 1000 nm, at 300 K": {"pure": 25.8, "with_defects": 20.8}}, "below_which_half_of_the_heat_is_carried_by_relaxation_times_at_300_K": {"frequency_THz": {"pure": 1.6}, "free_path_nm": {"pure": 250}}, "mean_scattering_rates_of_phonons_at_300_K_per_ns": {"0.5 THz": {"by_the_defects": 0.03, "by_their_mass_alone": 0.00054, "by_their_bonds_alone": 0.029, "in_the_pure_crystal": 1.9}, "1 THz": {"by_the_defects": 0.6, "by_their_mass_alone": 0.011, "by_their_bonds_alone": 0.59, "in_the_pure_crystal": 5.0}, "1.5 THz": {"by_the_defects": 4.3, "by_their_mass_alone": 0.1, "by_their_bonds_alone": 4.3, "in_the_pure_crystal": 11}, "2 THz": {"by_the_defects": 16, "by_their_mass_alone": 0.8, "by_their_bonds_alone": 16, "in_the_pure_crystal": 44}, "3 THz": {"by_the_defects": 28, "by_their_mass_alone": 2.3, "by_their_bonds_alone": 30, "in_the_pure_crystal": 70}, "4 THz": {"by_the_defects": 5.6, "by_their_mass_alone": 0.35, "by_their_bonds_alone": 6.2, "in_the_pure_crystal": 130}}}, "lowest_resonance": "none up to 4.3 THz, below which over 90% of the pure crystal's heat is carried", "the_guest's_neighbours": [{"to": "4 As", "distance_Å": 2.38, "stretching_constant_eV_per_Å2": 5.8}], "Ga's_neighbours_in_the_pure_crystal": [{"to": "4 As", "distance_Å": 2.46, "stretching_constant_eV_per_Å2": 5.9}], "principal_stiffnesses_against_moving_that_atom_alone_eV_per_Å2": {"Fe": [9.3, 9.4, 9.4], "Ga in the pure crystal": [9.3, 9.3, 9.3]}}}, "agreement": "At 300 K, 1e20 of these defects per cm³ lower the mean conductivity by 15% in r²SCAN, 18% in HSE06 and 18% in PBEsol. So the methods roughly agree on the added resistivity, whose largest value is 1.47 times the smallest. Beside that of the Ga that it replaces, the guest's mean stiffness is 5% lower in r²SCAN, 10% lower in HSE06 and the same in PBEsol. In every method the change of the bonds alone scatters more than that of mass. None of them has a resonance in the range that was searched.", "structure": {"host": {"cell_in_Å": {"r²SCAN": {"a": 5.672}, "HSE06": {"a": 5.667}, "PBEsol": {"a": 5.683}}, "sites_in_r²SCAN": [["Ga", "4a", 0.0, 0.0, 0.0], ["As", "4c", 0.25, 0.25, 0.25]], "starting_structure": "a measured one from the Crystallography Open Database"}, "the_guest's_place_in_r²SCAN_as_fractions_of_the_cell": [0.001, 0.001, 0.999], "nearby_atoms_in_r²SCAN_in_Å_from_the_guest_with_x_along_a_and_y_in_the_plane_of_a_and_b": [["Fe", 0.0, 0.0, 0.0], ["As", -1.4, -1.4, 1.4], ["As", 1.4, 1.4, 1.41], ["As", -1.41, 1.4, -1.4], ["As", 1.4, -1.41, -1.4], ["Ga", 2.83, 2.83, 0.01], ["Ga", -0.01, 2.83, -2.83], ["Ga", 2.83, -0.01, -2.83], ["Ga", -2.83, -2.84, 0.01], ["Ga", -2.84, 0.0, -2.83], ["Ga", 2.83, 0.0, 2.84], ["Ga", -0.01, -2.84, 2.83], ["Ga", 2.83, -2.84, 0.0], ["Ga", 0.0, -2.84, -2.83], ["Ga", -2.84, 2.83, 0.0], ["Ga", -2.83, -0.01, 2.83], ["Ga", 0.0, 2.83, 2.84]]}, "notes": {"on all the methods": ["These values are for this defect alone, spread at random, with no clusters or precipitates. The higher concentrations may be far more than the crystal can dissolve.", "Scattering by the defect's spin, or by its hopping between equivalent distortions, is left out.", "In r²SCAN the defect has less symmetry in the small supercell than in the large one. So where HSE06 and PBEsol split neighbours or stiffnesses that are alike in r²SCAN, that's probably their small supercell's doing.", "Spin–orbit coupling is left out.", "In r²SCAN, the added resistivity at 1e20 per cm³ changes by 0.85% without the finest mesh of wavevectors, by relaxation times, and by 21% if the second neighbours' own force constants come from the strain alone. So the change in the bonds reaches far, and some of it probably lies beyond the atoms that were moved.", "The pure crystal's own force constants and scattering rates were calculated once beforehand, in 113 core-hours, which the runs below leave out."]}, "run_times": ["r²SCAN relaxation in VASP, 2 runs (64 to 216 atoms): 623 to 1,461 s each on 32 vCPUs (AMD EPYC).", "r²SCAN relaxation in VASP (64 atoms): 191 s on 16 vCPUs (AMD EPYC).", "r²SCAN force constants in VASP, 2 runs (64 atoms): 431 to 2,051 s each on 16 vCPUs (Intel Xeon).", "the change in the force constants, and the supercell's stability, 4 runs: 1 to 2 s each on 4 vCPUs (AMD EPYC, Intel Xeon).", "r²SCAN force constants in VASP, 2 runs (216 atoms): 2,729 to 3,420 s each on 32 vCPUs (Intel Xeon).", "the T-matrix, and the Boltzmann equation in phono3py, 3 runs: 253 to 308 s each on 16 vCPUs (AMD EPYC, Intel Xeon).", "the scattering's phase shifts, for any resonances, 3 runs: 94 to 108 s each on 16 vCPUs (AMD EPYC).", "HSE06 relaxation in VASP (64 atoms): 1,040 s on 16 vCPUs (AMD EPYC).", "HSE06 single point, with the orbitals' phases, in VASP (64 atoms): 462 s on 16 vCPUs (Intel Xeon).", "HSE06 force constants in VASP, 3 runs (64 atoms): 1,671 to 2,092 s each on 16 vCPUs (AMD EPYC, Intel Xeon).", "PBEsol relaxation in VASP (64 atoms): 185 s on 16 vCPUs (AMD EPYC).", "PBEsol force constants in VASP (64 atoms): 849 s on 16 vCPUs (AMD EPYC)."]}